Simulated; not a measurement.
{"material": "Ag(001) on MgTiO₃(0001) (ilmenite structure)", "family": "metal films on oxides and halides", "design": {"metal": "Ag(001)", "substrate": "MgTiO3(0001)"}, "interface": "Ag(001) on MgTiO₃(0001) (ilmenite structure)", "metal_structure": "fcc", "model": "A clean film on a clean face, at 0 K. It is strained to a common cell with at least six of its atoms to a layer, and never to a smaller one or a multiple of that, even where the two lattices match, so it usually meets the face at many different sites. The work of adhesion is the work to part them, or twice the metal's surface energy if that is less. The contact angle follows from it by the Young–Dupré equation.", "method": "r²SCAN+rVV10 with PAW at 450 eV, in the DFT code. The learned potential PET-MAD searched for the face's reconstruction and the film's placing, and DFT relaxed the lowest that it found, with the ceramic's lower half held and the film's outer layers rigid. There is no dipole correction. Each material's crystal and surface energy, and an insulator's band edges, were calculated once beforehand, and aren't among this design's timed runs.", "check_against_measurements": {"summary": "The work of adhesion was compared with published wetting, mostly read at second hand (Harding 1970, Ogino 1973, Li 1992, Gladkikh 2015, and others). Nearly all is of liquid drops, whose works were divided by 0.78, the median ratio of the liquids' measured tensions to the calculated surface energies. On 46 pairs, changes were 0.73 J/m² off, against 0.84 for predicting none, but changes of substrate alone were no better than predicting none, and Fe, Co and Ni on silica came out about 1 J/m² too low. So the least change is supported only for a change of metal. A single contact angle, fitted to all pairs, does better, at 0.60. Pairs that reacted in the laboratory were left out, though some are allowed here, such as Ti on MgO. The angle was not scored, and the height and the barrier are unchecked. Three pairs that were found later, on Y₂O₃ and BaTiO₃, were missed by 0.4 to 0.6 J/m², and leave those figures nearly as they are. Only 16 of the listed crystals were compared, so the rest are unchecked, as are films of Sb, Bi and compounds.", "properties": {"work of adhesion": {"bar": "missed, with an error in a change of 0.73 J/m² where at most 0.45 was allowed, and 73% of signs right where 80% were needed", "least_change_taken_as_resolved": "0.8 J/m²"}}, "failed": {"a work of adhesion's change between two substrates": "an error in a change of 0.68 J/m², against a bar of 0.45 and 0.60 for predicting no change"}}, "known_limit": "The work to part is the strained film's, while the metal's surface energy is the unstrained one. The contact angle, the cap on the work of adhesion and any interface energy therefore mix the two, and may be biased where the strain changes the film's area by over 5%, as it does in this cell. The size of that bias wasn't calculated.", "warnings": ["There is no Hubbard U, and no spin unless the metal is a magnet, so electrons that pass to the oxide's cations are poorly described."], "work_of_adhesion_J_per_m2": 0.75, "work_to_part_J_per_m2": 0.75, "work_to_part_before_sides_relax_J_per_m2": 0.84, "work_to_part_by_PET_MAD_J_per_m2": 0.42, "given_back_as_sides_relax_J_per_m2": {"film": 0.05, "ceramic": 0.04}, "contact_angle_degrees": 115, "metal_surface_energy_J_per_m2": 1.29, "ceramic_surface_energy_mean_of_both_faces_J_per_m2": 1.4, "first_layer_above_highest_ceramic_atom_angstrom": 2.25, "first_layer_to_nearest_ceramic_atom": {"Ag–Mg": {"least_angstrom": 2.65, "mean_angstrom": 2.98, "film_atoms": 15, "film_atoms_near_the_least": 9, "near_means_within_angstrom": 0.35}, "Ag–O": {"least_angstrom": 2.56, "mean_angstrom": 2.94, "film_atoms": 15, "film_atoms_near_the_least": 7, "near_means_within_angstrom": 0.35}, "Ag–Ti": {"least_angstrom": 3.56, "mean_angstrom": 3.99, "film_atoms": 15, "film_atoms_near_the_least": 4, "near_means_within_angstrom": 0.35}}, "in_the_top_angstrom_of_a_cell_of_the_bare_face": "1 Mg and 3 O", "area_angstrom2": 132.2, "film_principal_strains": [0.0501, 0.0104], "angle_as_laid_between_film_shortest_in_plane_bond_and_face_shortest_repeat_degrees": 0.0, "k_mesh": [3, 2, 1], "electron_barrier_with_HSE06_edges_eV": 2.09, "ceramic_HSE06_gap_on_its_mesh_eV": 5.34, "barrier_range_over_the_middle_atoms_eV": 0.2, "barrier_definition": "The bulk's HSE06 conduction edge, lined up on the electrostatic potential at the slab's middle atoms, less the slab's r²SCAN+rVV10 Fermi level. The range is the span of those atoms' line-ups. That span is between single sites of a thin, relaxed slab, and isn't the mean's error. In 173 test designs the innermost atoms alone moved the mean by at most about 0.25 eV.", "bulk_HSE06_and_r2SCAN_edges_seconds_on_16_CPUs": 20, "crystals": ["MgTiO₃ is indexed in R-3, with a = 5.043 Å, c = 13.833 Å, as DFT relaxed it. It started from the Crystallography Open Database's entry 9003758, which PET-MAD relaxed first."], "structure_relaxed_by_PET_MAD": {"cell_angstrom": [[7.565, 4.368, 0.0], [-7.565, 13.103, 0.0], [0.0, 0.0, 26.954]], "elements": ["Mg", "Mg", "Mg", "Mg", "Mg", "Mg", "O", "O", "O", "O", "O", "O", "O", "O", "O", "O", "O", "O", "O", "O", "O", "O", "O", "O", "Ti", "Ti", "Ti", "Ti", "Ti", "Ti", "Ti", "Ti", "Ti", "Ti", "Ti", "Ti", "O", "O", "O", "O", "O", "O", "O", "O", "O", "O", "O", "O", "O", "O", "O", "O", "O", "O", "Mg", "Mg", "Mg", "Mg", "Mg", "Mg", "Mg", "Mg", "Mg", "Mg", "Mg", "Mg", "O", "O", "O", "O", "O", "O", "O", "O", "O", "O", "O", "O", "O", "O", "O", "O", "O", "O", "Ti", "Ti", "Ti", "Ti", "Ti", "Ti", "Ti", "Ti", "Ti", "Ti", "Ti", "Ti", "O", "O", "O", "O", "O", "O", "O", "O", "O", "O", "O", "O", "O", "O", "O", "O", "O", "O", "Mg", "Mg", "Mg", "Mg", "Mg", "Mg", "Ag", "Ag", "Ag", "Ag", "Ag", "Ag", "Ag", "Ag", "Ag", "Ag", "Ag", "Ag", "Ag", "Ag", "Ag", "Ag", "Ag", "Ag", "Ag", "Ag", "Ag", "Ag", "Ag", "Ag", "Ag", "Ag", "Ag", "Ag", "Ag", "Ag", "Ag", "Ag", "Ag", "Ag", "Ag", "Ag", "Ag", "Ag", "Ag", "Ag", "Ag", "Ag", "Ag", "Ag", "Ag", "Ag", "Ag", "Ag", "Ag", "Ag", "Ag", "Ag", "Ag", "Ag", "Ag", "Ag", "Ag", "Ag", "Ag", "Ag"], "positions_angstrom": [[-2.524, 10.188, 5.5], [-0.003, 14.556, 5.5], [-0.003, 5.821, 5.5], [2.519, 10.188, 5.5], [-5.046, 14.556, 5.5], [5.041, 5.821, 5.5], [-1.552, 11.778, 5.79], [-6.596, 11.778, 5.79], [0.969, 7.41, 5.79], [-4.074, 7.41, 5.79], [3.491, 3.042, 5.79], [-1.552, 3.042, 5.79], [0.657, 10.236, 5.789], [-4.386, 10.236, 5.789], [3.179, 5.868, 5.789], [-1.865, 5.868, 5.789], [-1.865, 14.604, 5.789], [0.657, 1.501, 5.789], [0.888, 12.92, 5.789], [-4.155, 12.92, 5.789], [3.41, 8.552, 5.789], [-1.633, 8.552, 5.789], [5.932, 4.185, 5.789], [0.888, 4.185, 5.789], [2.52, 13.101, 6.62], [-2.524, 13.101, 6.62], [5.041, 8.733, 6.62], [-0.002, 8.733, 6.62], [-0.002, 17.468, 6.62], [2.52, 4.366, 6.62], [-0.002, 11.646, 7.114], [-5.045, 11.646, 7.114], [2.52, 7.278, 7.114], [-2.523, 7.278, 7.114], [-2.523, 16.013, 7.114], [-0.002, 2.91, 7.114], [-0.956, 13.029, 7.987], [-5.999, 13.029, 7.987], [1.566, 8.661, 7.987], [-3.477, 8.661, 7.987], [4.088, 4.294, 7.987], [-0.956, 4.294, 7.987], [-0.721, 10.128, 7.987], [-5.765, 10.128, 7.987], [1.8, 5.76, 7.987], [-3.243, 5.76, 7.987], [-3.243, 14.495, 7.987], [-0.721, 1.392, 7.987], [1.673, 11.781, 7.987], [-3.37, 11.781, 7.987], [4.195, 7.413, 7.987], [-0.848, 7.413, 7.987], [-0.848, 16.149, 7.987], [1.673, 3.046, 7.987], [-2.522, 10.191, 8.915], [-0.0, 14.559, 8.915], [-0.0, 5.824, 8.915], [2.522, 10.191, 8.915], [2.522, 1.456, 8.915], [5.043, 5.824, 8.915], [-5.048, 8.739, 9.472], [-2.528, 13.107, 9.479], [-2.518, 4.366, 9.468], [-0.001, 8.737, 9.469], [0.0, -0.002, 9.482], [2.525, 4.366, 9.478], [-4.085, 10.279, 10.415], [-1.568, 14.637, 10.45], [-1.566, 5.9, 10.42], [0.961, 10.267, 10.421], [0.956, 1.54, 10.433], [3.477, 5.889, 10.454], [-1.813, 8.803, 10.412], [0.709, 13.163, 10.422], [0.721, 4.434, 10.439], [3.251, 8.787, 10.433], [-4.342, 13.174, 10.438], [5.765, 4.421, 10.459], [-1.67, 11.512, 10.422], [0.845, 15.871, 10.438], [0.854, 7.14, 10.429], [3.366, 11.504, 10.412], [3.378, 2.778, 10.459], [5.89, 7.136, 10.438], [-0.007, 11.64, 11.29], [-5.036, 11.638, 11.301], [2.515, 7.287, 11.304], [-2.523, 7.29, 11.274], [-2.52, 16.002, 11.328], [0.008, 2.918, 11.302], [-2.526, 10.192, 11.784], [0.028, 14.546, 11.79], [-0.016, 5.831, 11.792], [2.522, 10.201, 11.773], [-5.05, 14.543, 11.809], [5.049, 5.83, 11.796], [1.552, 11.5, 12.642], [-3.48, 11.529, 12.618], [4.065, 7.142, 12.662], [-0.978, 7.166, 12.607], [-0.962, 15.846, 12.687], [1.55, 2.786, 12.637], [-0.628, 13.043, 12.645], [-5.737, 13.048, 12.657], [1.871, 8.696, 12.623], [-3.189, 8.688, 12.623], [4.407, 4.332, 12.675], [-0.684, 4.334, 12.632], [-0.891, 10.361, 12.61], [-5.902, 10.338, 12.613], [1.605, 6.018, 12.669], [-3.42, 6.034, 12.628], [-3.42, 14.709, 12.662], [-0.887, 1.647, 12.657], [2.53, 13.065, 13.119], [-2.484, 13.092, 13.105], [5.015, 8.756, 13.031], [0.013, 8.736, 13.059], [-0.038, 17.469, 13.115], [2.526, 4.386, 13.042], [-2.504, 18.124, 15.348], [-0.93, 15.58, 15.317], [0.511, 12.947, 15.388], [2.043, 10.309, 15.344], [-3.924, 20.782, 15.391], [-4.994, 16.722, 15.673], [-3.479, 14.217, 15.505], [-1.969, 11.452, 15.532], [-0.45, 8.89, 15.703], [-6.465, 19.368, 15.379], [0.07, 19.689, 15.329], [1.658, 17.044, 15.39], [3.06, 14.435, 15.54], [4.665, 11.771, 15.28], [-1.402, 22.258, 15.534], [-1.935, 20.174, 17.363], [-0.433, 17.617, 17.297], [1.032, 15.018, 17.377], [2.592, 12.326, 17.324], [4.083, 9.776, 17.336], [-4.458, 18.818, 17.412], [-2.894, 16.173, 17.441], [-1.44, 13.568, 17.379], [0.093, 10.967, 17.443], [1.649, 8.276, 17.394], [-7.013, 17.324, 17.451], [-5.522, 14.661, 17.441], [-3.976, 12.114, 17.425], [-2.512, 9.426, 17.453], [-0.944, 6.806, 17.43], [-2.453, 18.195, 19.416], [-0.94, 15.575, 19.416], [0.573, 12.954, 19.416], [2.086, 10.334, 19.416], [-3.966, 20.816, 19.416], [-4.974, 16.74, 19.416], [-3.461, 14.119, 19.416], [-1.948, 11.498, 19.416], [-0.436, 8.878, 19.416], [-6.487, 19.36, 19.416], [0.069, 19.651, 19.416], [1.582, 17.031, 19.416], [3.095, 14.41, 19.416], [4.608, 11.79, 19.416], [-1.444, 22.272, 19.416], [-1.948, 20.234, 21.454], [-0.435, 17.613, 21.454], [1.078, 14.993, 21.454], [2.59, 12.372, 21.454], [4.104, 9.751, 21.454], [-4.47, 18.778, 21.454], [-2.957, 16.157, 21.454], [-1.444, 13.537, 21.454], [0.069, 10.916, 21.454], [1.582, 8.296, 21.454], [-6.992, 17.322, 21.454], [-5.479, 14.701, 21.454], [-3.966, 12.081, 21.454], [-2.453, 9.46, 21.454], [-0.94, 6.84, 21.454]]}, "structure_relaxed_by_DFT": {"cell_angstrom": [[7.565, 4.368, 0.0], [-7.565, 13.103, 0.0], [0.0, 0.0, 26.954]], "elements": ["Mg", "Mg", "Mg", "Mg", "Mg", "Mg", "O", "O", "O", "O", "O", "O", "O", "O", "O", "O", "O", "O", "O", "O", "O", "O", "O", "O", "Ti", "Ti", "Ti", "Ti", "Ti", "Ti", "Ti", "Ti", "Ti", "Ti", "Ti", "Ti", "O", "O", "O", "O", "O", "O", "O", "O", "O", "O", "O", "O", "O", "O", "O", "O", "O", "O", "Mg", "Mg", "Mg", "Mg", "Mg", "Mg", "Mg", "Mg", "Mg", "Mg", "Mg", "Mg", "O", "O", "O", "O", "O", "O", "O", "O", "O", "O", "O", "O", "O", "O", "O", "O", "O", "O", "Ti", "Ti", "Ti", "Ti", "Ti", "Ti", "Ti", "Ti", "Ti", "Ti", "Ti", "Ti", "O", "O", "O", "O", "O", "O", "O", "O", "O", "O", "O", "O", "O", "O", "O", "O", "O", "O", "Mg", "Mg", "Mg", "Mg", "Mg", "Mg", "Ag", "Ag", "Ag", "Ag", "Ag", "Ag", "Ag", "Ag", "Ag", "Ag", "Ag", "Ag", "Ag", "Ag", "Ag", "Ag", "Ag", "Ag", "Ag", "Ag", "Ag", "Ag", "Ag", "Ag", "Ag", "Ag", "Ag", "Ag", "Ag", "Ag", "Ag", "Ag", "Ag", "Ag", "Ag", "Ag", "Ag", "Ag", "Ag", "Ag", "Ag", "Ag", "Ag", "Ag", "Ag", "Ag", "Ag", "Ag", "Ag", "Ag", "Ag", "Ag", "Ag", "Ag", "Ag", "Ag", "Ag", "Ag", "Ag", "Ag"], "positions_angstrom": [[-2.524, 10.188, 5.5], [-0.003, 14.556, 5.5], [-0.003, 5.821, 5.5], [2.519, 10.188, 5.5], [-5.046, 14.556, 5.5], [5.041, 5.821, 5.5], [-1.552, 11.778, 5.79], [-6.596, 11.778, 5.79], [0.969, 7.41, 5.79], [-4.074, 7.41, 5.79], [3.491, 3.042, 5.79], [-1.552, 3.042, 5.79], [0.657, 10.236, 5.789], [-4.386, 10.236, 5.789], [3.179, 5.868, 5.789], [-1.865, 5.868, 5.789], [-1.865, 14.604, 5.789], [0.657, 1.501, 5.789], [0.888, 12.92, 5.789], [-4.155, 12.92, 5.789], [3.41, 8.552, 5.789], [-1.633, 8.552, 5.789], [5.932, 4.185, 5.789], [0.888, 4.185, 5.789], [2.52, 13.101, 6.62], [-2.524, 13.101, 6.62], [5.041, 8.733, 6.62], [-0.002, 8.733, 6.62], [-0.002, 17.468, 6.62], [2.52, 4.366, 6.62], [-0.002, 11.646, 7.114], [-5.045, 11.646, 7.114], [2.52, 7.278, 7.114], [-2.523, 7.278, 7.114], [-2.523, 16.013, 7.114], [-0.002, 2.91, 7.114], [-0.956, 13.029, 7.987], [-5.999, 13.029, 7.987], [1.566, 8.661, 7.987], [-3.477, 8.661, 7.987], [4.088, 4.294, 7.987], [-0.956, 4.294, 7.987], [-0.721, 10.128, 7.987], [-5.765, 10.128, 7.987], [1.8, 5.76, 7.987], [-3.243, 5.76, 7.987], [-3.243, 14.495, 7.987], [-0.721, 1.392, 7.987], [1.673, 11.781, 7.987], [-3.37, 11.781, 7.987], [4.195, 7.413, 7.987], [-0.848, 7.413, 7.987], [-0.848, 16.149, 7.987], [1.673, 3.046, 7.987], [-2.522, 10.191, 8.915], [0.0, 14.559, 8.915], [0.0, 5.824, 8.915], [2.522, 10.191, 8.915], [2.522, 1.456, 8.915], [5.043, 5.824, 8.915], [-5.046, 8.737, 9.476], [-2.527, 13.107, 9.485], [-2.516, 4.365, 9.471], [-0.0, 8.736, 9.472], [0.002, -0.002, 9.487], [2.527, 4.366, 9.481], [-4.083, 10.283, 10.403], [-1.564, 14.641, 10.444], [-1.562, 5.904, 10.407], [0.962, 10.269, 10.412], [0.959, 1.54, 10.43], [3.48, 5.89, 10.45], [-1.816, 8.805, 10.4], [0.706, 13.162, 10.414], [0.722, 4.435, 10.428], [3.247, 8.786, 10.417], [-4.343, 13.175, 10.43], [5.767, 4.42, 10.456], [-1.667, 11.512, 10.414], [0.847, 15.873, 10.434], [0.86, 7.138, 10.417], [3.369, 11.501, 10.4], [3.384, 2.78, 10.455], [5.895, 7.133, 10.428], [-0.007, 11.637, 11.292], [-5.031, 11.636, 11.302], [2.516, 7.292, 11.306], [-2.52, 7.29, 11.276], [-2.518, 16.001, 11.335], [0.012, 2.922, 11.305], [-2.524, 10.188, 11.778], [0.032, 14.543, 11.783], [-0.017, 5.835, 11.779], [2.53, 10.204, 11.759], [-5.048, 14.545, 11.808], [5.051, 5.835, 11.786], [1.556, 11.495, 12.636], [-3.477, 11.528, 12.606], [4.065, 7.145, 12.652], [-0.974, 7.175, 12.587], [-0.957, 15.842, 12.691], [1.555, 2.794, 12.629], [-0.624, 13.043, 12.643], [-5.731, 13.051, 12.659], [1.879, 8.698, 12.611], [-3.194, 8.684, 12.61], [4.415, 4.338, 12.679], [-0.682, 4.337, 12.616], [-0.89, 10.36, 12.602], [-5.895, 10.333, 12.6], [1.601, 6.027, 12.669], [-3.411, 6.03, 12.616], [-3.413, 14.71, 12.652], [-0.886, 1.657, 12.656], [2.529, 13.062, 13.125], [-2.482, 13.088, 13.097], [5.021, 8.754, 13.035], [0.023, 8.739, 13.054], [-0.038, 17.473, 13.086], [2.529, 4.398, 13.031], [-2.517, 18.129, 15.26], [-0.957, 15.573, 15.237], [0.525, 12.961, 15.323], [2.027, 10.319, 15.278], [-3.939, 20.783, 15.32], [-4.995, 16.698, 15.615], [-3.48, 14.173, 15.476], [-1.951, 11.456, 15.458], [-0.452, 8.88, 15.66], [-6.465, 19.35, 15.305], [0.053, 19.688, 15.239], [1.645, 17.032, 15.335], [3.076, 14.448, 15.47], [4.641, 11.792, 15.22], [-1.409, 22.269, 15.49], [-1.945, 20.178, 17.281], [-0.444, 17.615, 17.19], [1.031, 15.017, 17.3], [2.591, 12.34, 17.235], [4.074, 9.769, 17.256], [-4.462, 18.805, 17.315], [-2.9, 16.171, 17.356], [-1.436, 13.56, 17.29], [0.095, 10.963, 17.362], [1.641, 8.268, 17.311], [-7.012, 17.319, 17.359], [-5.538, 14.655, 17.358], [-3.97, 12.102, 17.342], [-2.508, 9.434, 17.373], [-0.948, 6.805, 17.355], [-2.456, 18.193, 19.286], [-0.942, 15.573, 19.286], [0.57, 12.952, 19.286], [2.084, 10.332, 19.286], [-3.968, 20.814, 19.286], [-4.977, 16.737, 19.286], [-3.464, 14.117, 19.286], [-1.951, 11.496, 19.286], [-0.438, 8.876, 19.286], [-6.49, 19.358, 19.286], [0.066, 19.649, 19.286], [1.579, 17.028, 19.286], [3.092, 14.408, 19.286], [4.605, 11.787, 19.286], [-1.447, 22.27, 19.286], [-1.951, 20.232, 21.324], [-0.438, 17.611, 21.324], [1.075, 14.99, 21.324], [2.588, 12.37, 21.324], [4.101, 9.749, 21.324], [-4.473, 18.776, 21.324], [-2.96, 16.155, 21.324], [-1.447, 13.534, 21.324], [0.066, 10.914, 21.324], [1.579, 8.293, 21.324], [-6.994, 17.32, 21.324], [-5.481, 14.699, 21.324], [-3.968, 12.079, 21.324], [-2.456, 9.458, 21.324], [-0.942, 6.838, 21.324]]}, "notes_on_the_results": {"warnings": ["The ceramic's top, from which the height is taken, is at its highest Mg, and 0.23 Å above the bare face's. Of the atoms in its outer 1 Å, 6 of 6 Mg have risen by 0.13 to 0.23 Å. The rest have kept their heights within 0.1 Å."]}, "run_times": ["search of a film's placings with PET-MAD (180 atoms): 56 s on 16 vCPUs (AMD EPYC).", "r²SCAN+rVV10 relaxation of a slab, 5 runs (60 to 180 atoms): 51 to 412 s each on 16 vCPUs (AMD EPYC, Intel Xeon).", "r²SCAN+rVV10 levels of a slab (180 atoms): 162 s on 16 vCPUs (AMD EPYC)."]}